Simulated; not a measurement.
{"material": "amorphous Sc₀.₇Al₀.₃O₀.₉₁N₀.₃₉ on GaN", "family": "amorphous insulators on GaN and silicon carbide", "design": {"channel": "GaN", "host": "Sc", "guest": "Al", "share": 0.3, "nitrogen": 0.3}, "what": "one periodic stack of amorphous Sc₀.₇Al₀.₃O₀.₉₁N₀.₃₉ and GaN(0001), with two interfaces", "formula": "Al16Ga120Sc37H18N143O54", "method": "Quenched from the melt with the learned potential PET-MAD, and partly relaxed in r²SCAN with the channel's inner planes held. The barriers use this stack's line-up, HSE06 edges for the channel, and dielectric-dependent PBE0 edges for the vibrating glass. The channel is two mirrored halves, whose backs are capped with hydrogen and face each other across a gap.", "check_against_measurements": {"summary": "Barriers for holes were compared with 18 photoemission values from three groups, mostly of simple oxides on GaN. A change of insulator within one group's values was 0.63 eV off, against 1.03 eV for predicting no change, but among the metal oxides alone it was hardly better than predicting no change. Barriers for electrons failed the same check (1.6 eV off, no better than no change), and oxynitrides, the interface's own dipole and the other properties are unchecked.", "properties": {"barrier for holes": {"bar": "missed, with an error in a change of 0.63 eV, where 0.5 was allowed and predicting no change gives 1.03", "least_change_taken_as_resolved": "0.65 eV"}}, "failed": {"barrier for electrons": "an error in a change of 1.63 eV, against a bar of 0.50 and 1.60 for predicting no change"}}, "known_limit": "Against 12 measured cases on GaN and SiC, ten of this method's conduction edges were within about 0.8 eV, as often high as low. MgO's was about 3 eV too low, and that of an oxide of Al and Ti 1.5 eV too high. So a change in the barrier for electrons between insulators was no better than predicting none.", "caveats": ["By our own rule, a cell is partly crystallised if its cations' strongest Bragg peak is over half a perfect crystal's. Glassy ones have 0.15 to 0.4 of it, and some lie between.", "The hybrid's gaps of these glasses can miss those of real films by about 2 eV either way. Silica's is 9.9 eV against a measured 8.9 (Afanas'ev and Stesmans, 2000), and MgO's barriers on GaN are 2.3 eV for holes and 0.1 for electrons, against a measured 1.2 and 2.8 (Supardan and colleagues, 2019)."], "quench_ps": 13.8, "partly_crystallised": false, "strongest_bragg_peak_of_the_cations": 0.243, "barriers_ev": {"electrons": 1.185, "holes": 0.033}, "r2scan_gap_at_one_k_point_ev": 1.643, "largest_force_left_ev_angstrom": 0.038, "structure_from_learned_potential": {"lattice_angstrom": [[9.567, 5.524, 0.0], [-9.567, 5.524, 0.0], [0.0, 0.0, 46.287]], "sites_fractional": [["Ga", 0.0052, 0.4998, 0.6032], ["Ga", 0.1729, 0.8347, 0.6048], ["Ga", 0.0029, 0.9992, 0.6068], ["Ga", 0.1683, 0.331, 0.6058], ["Ga", 0.3452, 0.6648, 0.609], ["Ga", 0.3366, 0.1674, 0.6073], ["Ga", 0.5018, 0.4983, 0.6065], ["Ga", 0.6727, 0.8358, 0.6059], ["Ga", 0.5052, 0.0003, 0.6057], ["Ga", 0.6724, 0.3341, 0.6061], ["Ga", 0.8395, 0.6664, 0.6046], ["Ga", 0.8404, 0.1667, 0.6058], ["N", 0.1776, 0.668, 0.593], ["N", 0.3403, 0.0033, 0.5927], ["N", 0.1712, 0.1651, 0.5921], ["N", 0.337, 0.499, 0.5923], ["N", 0.5044, 0.8336, 0.5929], ["N", 0.5039, 0.3326, 0.5932], ["N", 0.6687, 0.6668, 0.5927], ["N", 0.8366, 1.0, 0.5919], ["N", 0.6715, 0.1663, 0.5928], ["N", 0.8365, 0.4981, 0.591], ["N", 0.0061, 0.834, 0.5913], ["N", 0.0024, 0.3314, 0.591], ["Ga", 0.169, 0.6672, 0.5503], ["Ga", 0.3343, 0.0011, 0.5501], ["Ga", 0.1672, 0.1663, 0.5502], ["Ga", 0.3337, 0.5002, 0.5503], ["Ga", 0.5, 0.8327, 0.5504], ["Ga", 0.5002, 0.3332, 0.5505], ["Ga", 0.6665, 0.6666, 0.5502], ["Ga", 0.8339, 0.0001, 0.5499], ["Ga", 0.6676, 0.1668, 0.5502], ["Ga", 0.8334, 0.4996, 0.5494], ["Ga", 0.0008, 0.8339, 0.5497], ["Ga", 0.0002, 0.3325, 0.5494], ["N", 0.0, 0.5, 0.5362], ["N", 0.1667, 0.8333, 0.5362], ["N", 0.0, 0.0, 0.5362], ["N", 0.1667, 0.3333, 0.5362], ["N", 0.3333, 0.6667, 0.5362], ["N", 0.3333, 0.1667, 0.5362], ["N", 0.5, 0.5, 0.5362], ["N", 0.6667, 0.8333, 0.5362], ["N", 0.5, 0.0, 0.5362], ["N", 0.6667, 0.3333, 0.5362], ["N", 0.8333, 0.6667, 0.5362], ["N", 0.8333, 0.1667, 0.5362], ["Ga", 0.0, 0.5, 0.4939], ["Ga", 0.1667, 0.8333, 0.4939], ["Ga", 0.0, 0.0, 0.4939], ["Ga", 0.1667, 0.3333, 0.4939], ["Ga", 0.3333, 0.6667, 0.4939], ["Ga", 0.3333, 0.1667, 0.4939], ["Ga", 0.5, 0.5, 0.4939], ["Ga", 0.6667, 0.8333, 0.4939], ["Ga", 0.5, 0.0, 0.4939], ["Ga", 0.6667, 0.3333, 0.4939], ["Ga", 0.8333, 0.6667, 0.4939], ["Ga", 0.8333, 0.1667, 0.4939], ["N", 0.1667, 0.6667, 0.4801], ["N", 0.3333, 1.0, 0.4801], ["N", 0.1667, 0.1667, 0.4801], ["N", 0.3333, 0.5, 0.4801], ["N", 0.5, 0.8333, 0.4801], ["N", 0.5, 0.3333, 0.4801], ["N", 0.6667, 0.6667, 0.4801], ["N", 0.8333, 1.0, 0.4801], ["N", 0.6667, 0.1667, 0.4801], ["N", 0.8333, 0.5, 0.4801], ["N", 0.0, 0.8333, 0.4801], ["N", 1.0, 0.3333, 0.4801], ["Ga", 0.1667, 0.6667, 0.4378], ["Ga", 0.3333, 1.0, 0.4378], ["Ga", 0.1667, 0.1667, 0.4378], ["Ga", 0.3333, 0.5, 0.4378], ["Ga", 0.5, 0.8333, 0.4378], ["Ga", 0.5, 0.3333, 0.4378], ["Ga", 0.6667, 0.6667, 0.4378], ["Ga", 0.8333, 1.0, 0.4378], ["Ga", 0.6667, 0.1667, 0.4378], ["Ga", 0.8333, 0.5, 0.4378], ["Ga", 0.0, 0.8333, 0.4378], ["Ga", 1.0, 0.3333, 0.4378], ["N", 0.0, 0.5, 0.424], ["N", 0.1667, 0.8333, 0.424], ["N", 0.0, 0.0, 0.424], ["N", 0.1667, 0.3333, 0.424], ["N", 0.3333, 0.6667, 0.424], ["N", 0.3333, 0.1667, 0.424], ["N", 0.5, 0.5, 0.424], ["N", 0.6667, 0.8333, 0.424], ["N", 0.5, 0.0, 0.424], ["N", 0.6667, 0.3333, 0.424], ["N", 0.8333, 0.6667, 0.424], ["N", 0.8333, 0.1667, 0.424], ["Ga", 0.0, 0.5, 0.3817], ["Ga", 0.1667, 0.8333, 0.3817], ["Ga", 0.0, 0.0, 0.3817], ["Ga", 0.1667, 0.3333, 0.3817], ["Ga", 0.3333, 0.6667, 0.3817], ["Ga", 0.3333, 0.1667, 0.3817], ["Ga", 0.5, 0.5, 0.3817], ["Ga", 0.6667, 0.8333, 0.3817], ["Ga", 0.5, 0.0, 0.3817], ["Ga", 0.6667, 0.3333, 0.3817], ["Ga", 0.8333, 0.6667, 0.3817], ["Ga", 0.8333, 0.1667, 0.3817], ["N", 0.1667, 0.6667, 0.3679], ["N", 0.3333, 1.0, 0.3679], ["N", 0.1667, 0.1667, 0.3679], ["N", 0.3333, 0.5, 0.3679], ["N", 0.5, 0.8333, 0.3679], ["N", 0.5, 0.3333, 0.3679], ["N", 0.6667, 0.6667, 0.3679], ["N", 0.8333, 1.0, 0.3679], ["N", 0.6667, 0.1667, 0.3679], ["N", 0.8333, 0.5, 0.3679], ["N", 0.0, 0.8333, 0.3679], ["N", 1.0, 0.3333, 0.3679], ["H", 0.3333, 1.0, 0.3459], ["H", 0.1667, 0.1667, 0.3459], ["H", 0.3333, 0.5, 0.3459], ["H", 0.5, 0.8333, 0.3459], ["H", 0.6667, 0.6667, 0.3459], ["H", 0.6667, 0.1667, 0.3459], ["H", 0.8333, 0.5, 0.3459], ["H", 0.0, 0.8333, 0.3459], ["H", 1.0, 0.3333, 0.3459], ["Ga", 0.997, 0.5013, 0.9987], ["Ga", 0.1625, 0.8299, 0.0021], ["Ga", 0.9921, 0.9926, 0.0008], ["Ga", 0.1636, 0.3266, 0.9985], ["Ga", 0.3284, 0.658, 0.9997], ["Ga", 0.3278, 0.1612, 0.0015], ["Ga", 0.498, 0.4911, 0.9978], ["Ga", 0.6598, 0.8265, 0.001], ["Ga", 0.4958, 0.9944, 0.0003], ["Ga", 0.6604, 0.3292, 0.9998], ["Ga", 0.8287, 0.6629, 0.9982], ["Ga", 0.8296, 0.1645, 0.9994], ["N", 0.1641, 0.662, 0.0137], ["N", 0.3308, 0.9963, 0.0145], ["N", 0.1598, 0.1611, 0.014], ["N", 0.3301, 0.4915, 0.013], ["N", 0.4942, 0.827, 0.0139], ["N", 0.4949, 0.3267, 0.0141], ["N", 0.6611, 0.6609, 0.0135], ["N", 0.8265, 0.9964, 0.0134], ["N", 0.6629, 0.1623, 0.0133], ["N", 0.8289, 0.4956, 0.0135], ["N", 0.9951, 0.8298, 0.0145], ["N", 0.9987, 0.3325, 0.0116], ["Ga", 0.1664, 0.6655, 0.0561], ["Ga", 0.3333, 0.9997, 0.0566], ["Ga", 0.1658, 0.1664, 0.0562], ["Ga", 0.3335, 0.4987, 0.0555], ["Ga", 0.4992, 0.8324, 0.0562], ["Ga", 0.4999, 0.3332, 0.0562], ["Ga", 0.6662, 0.6654, 0.0557], ["Ga", 0.8325, 0.9997, 0.0561], ["Ga", 0.6663, 0.1664, 0.0559], ["Ga", 0.833, 0.4998, 0.0557], ["Ga", 0.9988, 0.8326, 0.0563], ["Ga", 0.0004, 0.3338, 0.0553], ["N", 0.0, 0.5, 0.0699], ["N", 0.1667, 0.8333, 0.0699], ["N", 0.0, 0.0, 0.0699], ["N", 0.1667, 0.3333, 0.0699], ["N", 0.3333, 0.6667, 0.0699], ["N", 0.3333, 0.1667, 0.0699], ["N", 0.5, 0.5, 0.0699], ["N", 0.6667, 0.8333, 0.0699], ["N", 0.5, 0.0, 0.0699], ["N", 0.6667, 0.3333, 0.0699], ["N", 0.8333, 0.6667, 0.0699], ["N", 0.8333, 0.1667, 0.0699], ["Ga", 0.0, 0.5, 0.1122], ["Ga", 0.1667, 0.8333, 0.1122], ["Ga", 0.0, 0.0, 0.1122], ["Ga", 0.1667, 0.3333, 0.1122], ["Ga", 0.3333, 0.6667, 0.1122], ["Ga", 0.3333, 0.1667, 0.1122], ["Ga", 0.5, 0.5, 0.1122], ["Ga", 0.6667, 0.8333, 0.1122], ["Ga", 0.5, 0.0, 0.1122], ["Ga", 0.6667, 0.3333, 0.1122], ["Ga", 0.8333, 0.6667, 0.1122], ["Ga", 0.8333, 0.1667, 0.1122], ["N", 0.1667, 0.6667, 0.1261], ["N", 0.3333, 1.0, 0.1261], ["N", 0.1667, 0.1667, 0.1261], ["N", 0.3333, 0.5, 0.1261], ["N", 0.5, 0.8333, 0.1261], ["N", 0.5, 0.3333, 0.1261], ["N", 0.6667, 0.6667, 0.1261], ["N", 0.8333, 1.0, 0.1261], ["N", 0.6667, 0.1667, 0.1261], ["N", 0.8333, 0.5, 0.1261], ["N", 0.0, 0.8333, 0.1261], ["N", 1.0, 0.3333, 0.1261], ["Ga", 0.1667, 0.6667, 0.1683], ["Ga", 0.3333, 1.0, 0.1683], ["Ga", 0.1667, 0.1667, 0.1683], ["Ga", 0.3333, 0.5, 0.1683], ["Ga", 0.5, 0.8333, 0.1683], ["Ga", 0.5, 0.3333, 0.1683], ["Ga", 0.6667, 0.6667, 0.1683], ["Ga", 0.8333, 1.0, 0.1683], ["Ga", 0.6667, 0.1667, 0.1683], ["Ga", 0.8333, 0.5, 0.1683], ["Ga", 0.0, 0.8333, 0.1683], ["Ga", 1.0, 0.3333, 0.1683], ["N", 0.0, 0.5, 0.1822], ["N", 0.1667, 0.8333, 0.1822], ["N", 0.0, 0.0, 0.1822], ["N", 0.1667, 0.3333, 0.1822], ["N", 0.3333, 0.6667, 0.1822], ["N", 0.3333, 0.1667, 0.1822], ["N", 0.5, 0.5, 0.1822], ["N", 0.6667, 0.8333, 0.1822], ["N", 0.5, 0.0, 0.1822], ["N", 0.6667, 0.3333, 0.1822], ["N", 0.8333, 0.6667, 0.1822], ["N", 0.8333, 0.1667, 0.1822], ["Ga", 0.0, 0.5, 0.2244], ["Ga", 0.1667, 0.8333, 0.2244], ["Ga", 0.0, 0.0, 0.2244], ["Ga", 0.1667, 0.3333, 0.2244], ["Ga", 0.3333, 0.6667, 0.2244], ["Ga", 0.3333, 0.1667, 0.2244], ["Ga", 0.5, 0.5, 0.2244], ["Ga", 0.6667, 0.8333, 0.2244], ["Ga", 0.5, 0.0, 0.2244], ["Ga", 0.6667, 0.3333, 0.2244], ["Ga", 0.8333, 0.6667, 0.2244], ["Ga", 0.8333, 0.1667, 0.2244], ["N", 0.1667, 0.6667, 0.2383], ["N", 0.3333, 1.0, 0.2383], ["N", 0.1667, 0.1667, 0.2383], ["N", 0.3333, 0.5, 0.2383], ["N", 0.5, 0.8333, 0.2383], ["N", 0.5, 0.3333, 0.2383], ["N", 0.6667, 0.6667, 0.2383], ["N", 0.8333, 1.0, 0.2383], ["N", 0.6667, 0.1667, 0.2383], ["N", 0.8333, 0.5, 0.2383], ["N", 0.0, 0.8333, 0.2383], ["N", 1.0, 0.3333, 0.2383], ["H", 0.3333, 1.0, 0.2603], ["H", 0.1667, 0.1667, 0.2603], ["H", 0.3333, 0.5, 0.2603], ["H", 0.5, 0.8333, 0.2603], ["H", 0.6667, 0.6667, 0.2603], ["H", 0.6667, 0.1667, 0.2603], ["H", 0.8333, 0.5, 0.2603], ["H", 0.0, 0.8333, 0.2603], ["H", 1.0, 0.3333, 0.2603], ["N", 0.3744, 0.6693, 0.6511], ["Sc", 0.8123, 0.0009, 0.9397], ["N", 0.1592, 0.3335, 0.6459], ["Sc", 0.6614, 0.3021, 0.7324], ["O", 0.3835, 0.3664, 0.9012], ["O", 0.3392, 0.1678, 0.6488], ["O", 0.5095, 0.265, 0.7613], ["O", 0.3314, 0.8469, 0.9109], ["Sc", 0.4673, 0.8075, 0.936], ["O", 0.9553, 0.7475, 0.7421], ["O", 0.1538, 0.8243, 0.962], ["O", 0.1992, 0.1479, 0.7464], ["Al", 0.7243, 0.9427, 0.8774], ["O", 0.6567, 0.8331, 0.959], ["Sc", 0.9558, 0.7342, 0.8287], ["Sc", 0.9986, 0.8847, 0.8887], ["O", 0.6609, 0.663, 0.7478], ["Sc", 0.0066, 0.8332, 0.6658], ["N", 0.6905, 0.5138, 0.6968], ["O", 0.4971, 0.4009, 0.815], ["O", 0.1824, 0.1944, 0.8438], ["N", 0.7498, 0.3531, 0.9018], ["O", 0.5289, 0.1833, 0.6942], ["O", 0.6544, 0.3161, 0.9596], ["Sc", 0.8486, 0.5678, 0.887], ["Sc", 0.742, 0.2646, 0.8622], ["N", 0.9951, 0.9963, 0.6468], ["Sc", 0.3484, 0.0105, 0.6737], ["O", 0.9861, 0.5195, 0.9576], ["Sc", 0.2948, 0.3894, 0.8189], ["O", 0.3302, 0.965, 0.7493], ["Al", 0.7002, 0.9907, 0.7305], ["O", 0.4267, 0.1354, 0.9073], ["O", 0.2962, 0.1351, 0.9614], ["O", 0.1537, 0.4841, 0.6874], ["N", 0.7818, 0.0946, 0.8522], ["N", 0.841, 0.824, 0.6938], ["Sc", 0.5378, 0.2475, 0.8088], ["Al", 0.478, 0.7034, 0.7692], ["N", 0.9835, 0.5654, 0.8544], ["Al", 0.9667, 0.4587, 0.8223], ["O", 0.6743, 0.8467, 0.6477], ["O", 0.0674, 0.3612, 0.7466], ["Al", 0.7824, 0.6787, 0.7214], ["Sc", 0.1876, 0.5575, 0.7793], ["Sc", 0.5183, 0.5803, 0.878], ["O", 0.6721, 0.9754, 0.6912], ["Sc", 0.3164, 0.9808, 0.9406], ["O", 0.1636, 0.9684, 0.6967], ["Al", 0.0007, 0.6871, 0.9458], ["Sc", 0.4605, 0.7319, 0.8319], ["N", 0.3599, 0.7548, 0.7914], ["Sc", 0.8418, 0.5043, 0.6688], ["O", 0.8371, 0.968, 0.7454], ["Al", 0.912, 0.6061, 0.7692], ["O", 0.3394, 0.8381, 0.6915], ["O", 0.6787, 0.329, 0.6466], ["Sc", 0.5941, 0.5493, 0.7843], ["Sc", 0.8098, 0.8776, 0.7856], ["O", 0.4682, 0.9681, 0.9606], ["O", 0.0275, 0.6075, 0.7965], ["Sc", 0.3592, 0.9559, 0.8263], ["O", 0.1882, 0.8423, 0.6452], ["Sc", 0.8838, 0.2759, 0.7714], ["Sc", 0.5592, 0.3504, 0.9247], ["Sc", 0.6684, 0.6581, 0.9399], ["O", 0.9861, 0.0196, 0.9603], ["Al", 0.6966, 0.1075, 0.8169], ["O", 0.4977, 0.4959, 0.6474], ["O", 0.4822, 0.6534, 0.914], ["Sc", 0.1699, 0.7369, 0.8762], ["Al", 0.4373, 0.9133, 0.7686], ["N", 0.7765, 0.307, 0.8146], ["Al", 0.3068, 0.4772, 0.6676], ["O", 0.6168, 0.7811, 0.861], ["O", 0.6038, 0.7368, 0.7977], ["N", 0.84, 0.6768, 0.9581], ["N", 0.5078, 0.4784, 0.957], ["Sc", 0.0172, 0.4773, 0.7204], ["Sc", 0.0067, 0.9951, 0.7242], ["N", 0.841, 0.6602, 0.6446], ["O", 0.6597, 0.5471, 0.9032], ["Sc", 0.2499, 0.352, 0.7367], ["O", 0.176, 0.3065, 0.957], ["O", 0.8133, 0.0797, 0.7942], ["Al", 0.8459, 0.9788, 0.6712], ["O", 0.5406, 0.8611, 0.7471], ["N", 0.0243, 0.7289, 0.9068], ["N", 0.5279, 0.1331, 0.8486], ["O", 0.3762, 0.8319, 0.8561], ["O", 0.1625, 0.6459, 0.7424], ["Sc", 0.686, 0.6651, 0.6654], ["Al", 0.0086, 0.3475, 0.6623], ["Sc", 0.4989, 0.3505, 0.6774], ["O", 0.5398, 0.0394, 0.7955], ["O", 0.8519, 0.9414, 0.9008], ["N", 0.1579, 0.9044, 0.8521], ["O", 0.8697, 0.3409, 0.6884], ["Al", 0.1561, 0.0373, 0.825], ["O", 0.3347, 0.6392, 0.9599], ["Al", 0.3284, 0.1186, 0.7633], ["O", 0.8538, 0.7291, 0.8626], ["Sc", 0.2986, 0.1857, 0.8826], ["Sc", 0.1929, 0.6718, 0.6663], ["N", 0.0674, 0.368, 0.8088], ["Sc", 0.1634, 0.1746, 0.6686], ["Sc", 0.9678, 0.1476, 0.8266], ["O", 0.1474, 0.0769, 0.9105], ["O", 0.0303, 0.6565, 0.6921], ["O", 0.8533, 0.1766, 0.6469], ["N", 0.3289, 0.3597, 0.6949], ["Sc", 0.3466, 0.4789, 0.9382], ["O", 0.8093, 0.6481, 0.7939], ["N", 0.9741, 0.9574, 0.8127], ["Sc", 0.6891, 0.1745, 0.6708], ["O", 0.6283, 0.9686, 0.9066], ["O", 0.9887, 0.1174, 0.6954], ["Al", 0.1515, 0.1406, 0.9465], ["O", 0.7225, 0.1556, 0.7401], ["Sc", 0.4831, 0.0029, 0.8859], ["Al", 0.5166, 0.85, 0.6655], ["Sc", 0.1698, 0.8073, 0.7239], ["N", 0.3699, 0.5398, 0.8464], ["O", 0.8291, 0.1712, 0.9582], ["N", 0.3111, 0.089, 0.8024], ["N", 0.3632, 0.5076, 0.7697], ["O", 0.516, 0.9981, 0.6476], ["N", 0.8501, 0.4396, 0.75], ["Sc", 0.8238, 0.3382, 0.9408], ["O", 0.0099, 0.4959, 0.6433]]}, "structure_after_r2scan": {"lattice_angstrom": [[9.567, 5.524, 0.0], [-9.567, 5.524, 0.0], [0.0, 0.0, 46.287]], "sites_fractional": [["Ga", 0.0042, 0.5021, 0.6039], ["Ga", 0.1721, 0.8373, 0.6052], ["Ga", 0.0038, 0.0029, 0.6069], ["Ga", 0.1682, 0.3351, 0.6065], ["Ga", 0.3453, 0.6677, 0.6098], ["Ga", 0.3364, 0.1708, 0.6076], ["Ga", 0.5026, 0.5011, 0.6066], ["Ga", 0.6741, 0.8391, 0.6051], ["Ga", 0.5041, 0.003, 0.606], ["Ga", 0.6719, 0.3367, 0.6065], ["Ga", 0.8394, 0.6693, 0.6051], ["Ga", 0.84, 0.1689, 0.6064], ["N", 0.1771, 0.6704, 0.5935], ["N", 0.3397, 0.006, 0.593], ["N", 0.172, 0.1696, 0.5924], ["N", 0.3378, 0.5027, 0.5927], ["N", 0.5042, 0.8362, 0.5932], ["N", 0.504, 0.335, 0.5932], ["N", 0.6691, 0.6695, 0.5925], ["N", 0.8376, 0.0037, 0.5918], ["N", 0.6712, 0.1685, 0.5932], ["N", 0.8363, 0.5006, 0.5914], ["N", 0.0063, 0.8369, 0.5915], ["N", 0.0017, 0.334, 0.5914], ["Ga", 0.1691, 0.6674, 0.5506], ["Ga", 0.3343, 0.0015, 0.5503], ["Ga", 0.1674, 0.1671, 0.5505], ["Ga", 0.3337, 0.5007, 0.5506], ["Ga", 0.4997, 0.833, 0.5505], ["Ga", 0.5001, 0.3334, 0.5506], ["Ga", 0.6666, 0.6668, 0.5502], ["Ga", 0.8343, 0.0008, 0.5499], ["Ga", 0.6677, 0.1671, 0.5505], ["Ga", 0.8334, 0.4999, 0.5497], ["Ga", 0.0008, 0.8342, 0.5499], ["Ga", 0.0002, 0.3329, 0.5498], ["N", 0.0, 0.5, 0.5362], ["N", 0.1667, 0.8333, 0.5362], ["N", 0.0, 0.0, 0.5362], ["N", 0.1667, 0.3333, 0.5362], ["N", 0.3333, 0.6667, 0.5362], ["N", 0.3333, 0.1667, 0.5362], ["N", 0.5, 0.5, 0.5362], ["N", 0.6667, 0.8333, 0.5362], ["N", 0.5, 0.0, 0.5362], ["N", 0.6667, 0.3333, 0.5362], ["N", 0.8333, 0.6667, 0.5362], ["N", 0.8333, 0.1667, 0.5362], ["Ga", 0.0, 0.5, 0.4939], ["Ga", 0.1667, 0.8333, 0.4939], ["Ga", 0.0, 0.0, 0.4939], ["Ga", 0.1667, 0.3333, 0.4939], ["Ga", 0.3333, 0.6667, 0.4939], ["Ga", 0.3333, 0.1667, 0.4939], ["Ga", 0.5, 0.5, 0.4939], ["Ga", 0.6667, 0.8333, 0.4939], ["Ga", 0.5, 0.0, 0.4939], ["Ga", 0.6667, 0.3333, 0.4939], ["Ga", 0.8333, 0.6667, 0.4939], ["Ga", 0.8333, 0.1667, 0.4939], ["N", 0.1667, 0.6667, 0.4801], ["N", 0.3333, 1.0, 0.4801], ["N", 0.1667, 0.1667, 0.4801], ["N", 0.3333, 0.5, 0.4801], ["N", 0.5, 0.8333, 0.4801], ["N", 0.5, 0.3333, 0.4801], ["N", 0.6667, 0.6667, 0.4801], ["N", 0.8333, 1.0, 0.4801], ["N", 0.6667, 0.1667, 0.4801], ["N", 0.8333, 0.5, 0.4801], ["N", 0.0, 0.8333, 0.4801], ["N", 1.0, 0.3333, 0.4801], ["Ga", 0.1667, 0.6667, 0.4378], ["Ga", 0.3333, 1.0, 0.4378], ["Ga", 0.1667, 0.1667, 0.4378], ["Ga", 0.3333, 0.5, 0.4378], ["Ga", 0.5, 0.8333, 0.4378], ["Ga", 0.5, 0.3333, 0.4378], ["Ga", 0.6667, 0.6667, 0.4378], ["Ga", 0.8333, 1.0, 0.4378], ["Ga", 0.6667, 0.1667, 0.4378], ["Ga", 0.8333, 0.5, 0.4378], ["Ga", 0.0, 0.8333, 0.4378], ["Ga", 1.0, 0.3333, 0.4378], ["N", 0.0, 0.5, 0.424], ["N", 0.1667, 0.8333, 0.424], ["N", 0.0, 0.0, 0.424], ["N", 0.1667, 0.3333, 0.424], ["N", 0.3333, 0.6667, 0.424], ["N", 0.3333, 0.1667, 0.424], ["N", 0.5, 0.5, 0.424], ["N", 0.6667, 0.8333, 0.424], ["N", 0.5, 0.0, 0.424], ["N", 0.6667, 0.3333, 0.424], ["N", 0.8333, 0.6667, 0.424], ["N", 0.8333, 0.1667, 0.424], ["Ga", 0.0, 0.5, 0.3817], ["Ga", 0.1667, 0.8333, 0.3817], ["Ga", 0.0, 0.0, 0.3817], ["Ga", 0.1667, 0.3333, 0.3817], ["Ga", 0.3333, 0.6667, 0.3817], ["Ga", 0.3333, 0.1667, 0.3817], ["Ga", 0.5, 0.5, 0.3817], ["Ga", 0.6667, 0.8333, 0.3817], ["Ga", 0.5, 0.0, 0.3817], ["Ga", 0.6667, 0.3333, 0.3817], ["Ga", 0.8333, 0.6667, 0.3817], ["Ga", 0.8333, 0.1667, 0.3817], ["N", 0.1667, 0.6667, 0.3679], ["N", 0.3333, 1.0, 0.3679], ["N", 0.1667, 0.1667, 0.3679], ["N", 0.3333, 0.5, 0.3679], ["N", 0.5, 0.8333, 0.3679], ["N", 0.5, 0.3333, 0.3679], ["N", 0.6667, 0.6667, 0.3679], ["N", 0.8333, 1.0, 0.3679], ["N", 0.6667, 0.1667, 0.3679], ["N", 0.8333, 0.5, 0.3679], ["N", 0.0, 0.8333, 0.3679], ["N", 1.0, 0.3333, 0.3679], ["H", 0.3333, 1.0, 0.3459], ["H", 0.1667, 0.1667, 0.3459], ["H", 0.3333, 0.5, 0.3459], ["H", 0.5, 0.8333, 0.3459], ["H", 0.6667, 0.6667, 0.3459], ["H", 0.6667, 0.1667, 0.3459], ["H", 0.8333, 0.5, 0.3459], ["H", 0.0, 0.8333, 0.3459], ["H", 1.0, 0.3333, 0.3459], ["Ga", 0.9966, 0.5042, 0.9987], ["Ga", 0.1622, 0.8322, 0.0024], ["Ga", 0.9923, 0.9957, 0.0003], ["Ga", 0.1638, 0.3293, 0.9984], ["Ga", 0.3282, 0.6598, 0.9996], ["Ga", 0.3266, 0.1632, 0.0017], ["Ga", 0.4981, 0.4934, 0.9978], ["Ga", 0.66, 0.8296, 0.0008], ["Ga", 0.4946, 0.996, 0.0005], ["Ga", 0.6601, 0.331, 0.9999], ["Ga", 0.8284, 0.6656, 0.9982], ["Ga", 0.8297, 0.1673, 0.9995], ["N", 0.1641, 0.6641, 0.0138], ["N", 0.3303, 0.9986, 0.0148], ["N", 0.1591, 0.1637, 0.0142], ["N", 0.33, 0.4935, 0.0131], ["N", 0.4941, 0.8288, 0.0139], ["N", 0.4947, 0.3284, 0.0141], ["N", 0.6611, 0.664, 0.0135], ["N", 0.8269, 0.9991, 0.0134], ["N", 0.6626, 0.164, 0.0134], ["N", 0.8285, 0.4976, 0.0137], ["N", 0.9951, 0.833, 0.0146], ["N", 0.9988, 0.3354, 0.0117], ["Ga", 0.1664, 0.6657, 0.056], ["Ga", 0.3333, 0.0001, 0.0565], ["Ga", 0.1655, 0.1666, 0.0561], ["Ga", 0.3334, 0.4988, 0.0553], ["Ga", 0.4991, 0.8325, 0.056], ["Ga", 0.4998, 0.3334, 0.056], ["Ga", 0.6661, 0.6659, 0.0556], ["Ga", 0.8325, 0.9999, 0.0559], ["Ga", 0.6662, 0.1666, 0.0558], ["Ga", 0.8329, 0.5001, 0.0556], ["Ga", 0.9986, 0.8331, 0.0562], ["Ga", 0.0006, 0.3343, 0.0551], ["N", 0.0, 0.5, 0.0699], ["N", 0.1667, 0.8333, 0.0699], ["N", 0.0, 0.0, 0.0699], ["N", 0.1667, 0.3333, 0.0699], ["N", 0.3333, 0.6667, 0.0699], ["N", 0.3333, 0.1667, 0.0699], ["N", 0.5, 0.5, 0.0699], ["N", 0.6667, 0.8333, 0.0699], ["N", 0.5, 0.0, 0.0699], ["N", 0.6667, 0.3333, 0.0699], ["N", 0.8333, 0.6667, 0.0699], ["N", 0.8333, 0.1667, 0.0699], ["Ga", 0.0, 0.5, 0.1122], ["Ga", 0.1667, 0.8333, 0.1122], ["Ga", 0.0, 0.0, 0.1122], ["Ga", 0.1667, 0.3333, 0.1122], ["Ga", 0.3333, 0.6667, 0.1122], ["Ga", 0.3333, 0.1667, 0.1122], ["Ga", 0.5, 0.5, 0.1122], ["Ga", 0.6667, 0.8333, 0.1122], ["Ga", 0.5, 0.0, 0.1122], ["Ga", 0.6667, 0.3333, 0.1122], ["Ga", 0.8333, 0.6667, 0.1122], ["Ga", 0.8333, 0.1667, 0.1122], ["N", 0.1667, 0.6667, 0.1261], ["N", 0.3333, 1.0, 0.1261], ["N", 0.1667, 0.1667, 0.1261], ["N", 0.3333, 0.5, 0.1261], ["N", 0.5, 0.8333, 0.1261], ["N", 0.5, 0.3333, 0.1261], ["N", 0.6667, 0.6667, 0.1261], ["N", 0.8333, 1.0, 0.1261], ["N", 0.6667, 0.1667, 0.1261], ["N", 0.8333, 0.5, 0.1261], ["N", 0.0, 0.8333, 0.1261], ["N", 1.0, 0.3333, 0.1261], ["Ga", 0.1667, 0.6667, 0.1683], ["Ga", 0.3333, 1.0, 0.1683], ["Ga", 0.1667, 0.1667, 0.1683], ["Ga", 0.3333, 0.5, 0.1683], ["Ga", 0.5, 0.8333, 0.1683], ["Ga", 0.5, 0.3333, 0.1683], ["Ga", 0.6667, 0.6667, 0.1683], ["Ga", 0.8333, 1.0, 0.1683], ["Ga", 0.6667, 0.1667, 0.1683], ["Ga", 0.8333, 0.5, 0.1683], ["Ga", 0.0, 0.8333, 0.1683], ["Ga", 1.0, 0.3333, 0.1683], ["N", 0.0, 0.5, 0.1822], ["N", 0.1667, 0.8333, 0.1822], ["N", 0.0, 0.0, 0.1822], ["N", 0.1667, 0.3333, 0.1822], ["N", 0.3333, 0.6667, 0.1822], ["N", 0.3333, 0.1667, 0.1822], ["N", 0.5, 0.5, 0.1822], ["N", 0.6667, 0.8333, 0.1822], ["N", 0.5, 0.0, 0.1822], ["N", 0.6667, 0.3333, 0.1822], ["N", 0.8333, 0.6667, 0.1822], ["N", 0.8333, 0.1667, 0.1822], ["Ga", 0.0, 0.5, 0.2244], ["Ga", 0.1667, 0.8333, 0.2244], ["Ga", 0.0, 0.0, 0.2244], ["Ga", 0.1667, 0.3333, 0.2244], ["Ga", 0.3333, 0.6667, 0.2244], ["Ga", 0.3333, 0.1667, 0.2244], ["Ga", 0.5, 0.5, 0.2244], ["Ga", 0.6667, 0.8333, 0.2244], ["Ga", 0.5, 0.0, 0.2244], ["Ga", 0.6667, 0.3333, 0.2244], ["Ga", 0.8333, 0.6667, 0.2244], ["Ga", 0.8333, 0.1667, 0.2244], ["N", 0.1667, 0.6667, 0.2383], ["N", 0.3333, 1.0, 0.2383], ["N", 0.1667, 0.1667, 0.2383], ["N", 0.3333, 0.5, 0.2383], ["N", 0.5, 0.8333, 0.2383], ["N", 0.5, 0.3333, 0.2383], ["N", 0.6667, 0.6667, 0.2383], ["N", 0.8333, 1.0, 0.2383], ["N", 0.6667, 0.1667, 0.2383], ["N", 0.8333, 0.5, 0.2383], ["N", 0.0, 0.8333, 0.2383], ["N", 1.0, 0.3333, 0.2383], ["H", 0.3333, 1.0, 0.2603], ["H", 0.1667, 0.1667, 0.2603], ["H", 0.3333, 0.5, 0.2603], ["H", 0.5, 0.8333, 0.2603], ["H", 0.6667, 0.6667, 0.2603], ["H", 0.6667, 0.1667, 0.2603], ["H", 0.8333, 0.5, 0.2603], ["H", 0.0, 0.8333, 0.2603], ["H", 1.0, 0.3333, 0.2603], ["N", 0.3753, 0.6779, 0.6528], ["Sc", 0.8098, 0.0072, 0.939], ["N", 0.1578, 0.3425, 0.6465], ["Sc", 0.6524, 0.3043, 0.7332], ["O", 0.387, 0.3706, 0.9008], ["O", 0.3369, 0.1736, 0.649], ["O", 0.5021, 0.2721, 0.7622], ["O", 0.3305, 0.8518, 0.9111], ["Sc", 0.4645, 0.81, 0.9361], ["O", 0.9471, 0.7528, 0.7426], ["O", 0.1516, 0.8258, 0.9627], ["O", 0.1928, 0.157, 0.7468], ["Al", 0.7189, 0.95, 0.8775], ["O", 0.6571, 0.8383, 0.9592], ["Sc", 0.9499, 0.7401, 0.8287], ["Sc", 0.9995, 0.8963, 0.8881], ["O", 0.6588, 0.6749, 0.7483], ["Sc", 0.0047, 0.8403, 0.6663], ["N", 0.6881, 0.5231, 0.697], ["O", 0.4939, 0.4153, 0.8161], ["O", 0.1742, 0.2033, 0.8445], ["N", 0.7478, 0.3611, 0.9023], ["O", 0.5256, 0.1892, 0.6946], ["O", 0.6548, 0.32, 0.9599], ["Sc", 0.848, 0.5788, 0.8872], ["Sc", 0.7269, 0.273, 0.862], ["N", 0.9964, 0.004, 0.6468], ["Sc", 0.3432, 0.0158, 0.6747], ["O", 0.9833, 0.524, 0.958], ["Sc", 0.2889, 0.3978, 0.8195], ["O", 0.3218, 0.9719, 0.7512], ["Al", 0.6903, 0.9944, 0.7307], ["O", 0.4273, 0.1394, 0.9097], ["O", 0.2906, 0.1346, 0.9622], ["O", 0.1495, 0.4903, 0.6883], ["N", 0.763, 0.0999, 0.8528], ["N", 0.8392, 0.8342, 0.6938], ["Sc", 0.5293, 0.2598, 0.8096], ["Al", 0.47, 0.7105, 0.7701], ["N", 0.9819, 0.5765, 0.8546], ["Al", 0.9575, 0.4639, 0.8229], ["O", 0.6788, 0.8555, 0.6468], ["O", 0.0634, 0.3696, 0.7471], ["Al", 0.7784, 0.6887, 0.7217], ["Sc", 0.1804, 0.5656, 0.7801], ["Sc", 0.5161, 0.5861, 0.8775], ["O", 0.6639, 0.977, 0.6913], ["Sc", 0.3125, 0.9825, 0.9409], ["O", 0.1581, 0.9804, 0.697], ["Al", 0.9991, 0.6926, 0.9458], ["Sc", 0.4556, 0.7429, 0.8326], ["N", 0.3521, 0.7587, 0.7921], ["Sc", 0.8391, 0.5094, 0.6694], ["O", 0.8317, 0.9788, 0.7453], ["Al", 0.9041, 0.6113, 0.7695], ["O", 0.3148, 0.8423, 0.6942], ["O", 0.6766, 0.3324, 0.6469], ["Sc", 0.589, 0.5601, 0.7848], ["Sc", 0.8031, 0.8869, 0.7854], ["O", 0.463, 0.9675, 0.9613], ["O", 0.0179, 0.6106, 0.7968], ["Sc", 0.3526, 0.9746, 0.8284], ["O", 0.1851, 0.8471, 0.6456], ["Sc", 0.8807, 0.282, 0.771], ["Sc", 0.5609, 0.3562, 0.9245], ["Sc", 0.6679, 0.6631, 0.9398], ["O", 0.9845, 0.0247, 0.9601], ["Al", 0.6934, 0.1161, 0.8163], ["O", 0.5035, 0.5027, 0.6471], ["O", 0.4813, 0.6571, 0.9143], ["Sc", 0.1683, 0.7469, 0.8759], ["Al", 0.4291, 0.9201, 0.7704], ["N", 0.7643, 0.3132, 0.8159], ["Al", 0.2998, 0.4847, 0.6692], ["O", 0.6109, 0.7877, 0.8618], ["O", 0.5983, 0.7467, 0.7983], ["N", 0.8392, 0.6828, 0.9584], ["N", 0.5076, 0.4824, 0.9572], ["Sc", 0.011, 0.4851, 0.721], ["Sc", 0.0013, 0.0055, 0.7239], ["N", 0.8412, 0.6663, 0.6451], ["O", 0.6594, 0.5554, 0.9033], ["Sc", 0.2457, 0.361, 0.7376], ["O", 0.1766, 0.3101, 0.9571], ["O", 0.8096, 0.0891, 0.7946], ["Al", 0.848, 0.9899, 0.6704], ["O", 0.5335, 0.8691, 0.7484], ["N", 0.0247, 0.739, 0.907], ["N", 0.5049, 0.1534, 0.8519], ["O", 0.3756, 0.8481, 0.8564], ["O", 0.1513, 0.652, 0.7436], ["Sc", 0.6852, 0.6715, 0.6655], ["Al", 0.0044, 0.3508, 0.6632], ["Sc", 0.4974, 0.3594, 0.6775], ["O", 0.5299, 0.0445, 0.7981], ["O", 0.8538, 0.9561, 0.8997], ["N", 0.1529, 0.9165, 0.8529], ["O", 0.8647, 0.3437, 0.6889], ["Al", 0.1471, 0.0477, 0.8254], ["O", 0.334, 0.6402, 0.9601], ["Al", 0.3205, 0.1267, 0.7642], ["O", 0.8511, 0.7375, 0.863], ["Sc", 0.3085, 0.1894, 0.8817], ["Sc", 0.1885, 0.6798, 0.6676], ["N", 0.0563, 0.3719, 0.8097], ["Sc", 0.163, 0.1816, 0.6689], ["Sc", 0.9617, 0.1574, 0.8275], ["O", 0.1516, 0.0849, 0.9101], ["O", 0.0221, 0.66, 0.6926], ["O", 0.8498, 0.1762, 0.6476], ["N", 0.3286, 0.3698, 0.6955], ["Sc", 0.3465, 0.4808, 0.9375], ["O", 0.8024, 0.653, 0.7944], ["N", 0.9657, 0.9669, 0.8133], ["Sc", 0.6845, 0.1797, 0.6714], ["O", 0.6274, 0.9742, 0.908], ["O", 0.9861, 0.1284, 0.6947], ["Al", 0.1508, 0.144, 0.9459], ["O", 0.7137, 0.1592, 0.7406], ["Sc", 0.4832, 0.0117, 0.887], ["Al", 0.5276, 0.8575, 0.6636], ["Sc", 0.1634, 0.8159, 0.7249], ["N", 0.3627, 0.5494, 0.847], ["O", 0.8289, 0.1762, 0.9585], ["N", 0.3036, 0.1033, 0.8033], ["N", 0.3583, 0.5138, 0.7708], ["O", 0.5115, 0.9998, 0.648], ["N", 0.843, 0.4431, 0.7506], ["Sc", 0.8233, 0.3432, 0.9408], ["O", 0.0058, 0.4987, 0.644]]}, "definitions": "The barrier for holes is the channel's valence edge less the insulator's, and that for electrons is the insulator's conduction edge less the channel's. By our own rule, the glass's valence edge passes over one filled level for every 20 anions, which in oxides usually puts it 0.2 to 0.7 eV under the highest, and with nitrogen can put it further. Its conduction edge passes over up to as many empty levels that are spread over fewer than ten atoms.", "run_times": ["r²SCAN and HSE06 on the channel's crystal (4 atoms): 11 s on 16 vCPUs (Intel Xeon).", "melt, quench and vibrations of the glass with PET-MAD, 6 runs (115 atoms): 3,488 to 3,741 s each on 4 vCPUs (AMD EPYC).", "r²SCAN relaxation of the glass in the DFT code, 6 runs (115 atoms): 104 to 946 s each on 16 vCPUs (AMD EPYC, Intel Xeon).", "levels of the glass in the DFT code, once with HSE06 and twice with dielectric-dependent PBE0, 6 runs (115 atoms): 232 to 732 s each on 16 vCPUs (AMD EPYC, Intel Xeon).", "melt and quench of the insulator on the channel with PET-MAD, 10 runs (298 atoms): 1,463 to 2,697 s each on 16 vCPUs (AMD EPYC).", "r²SCAN relaxation of the stack in the DFT code, 10 runs (388 atoms): 318 to 894 s each on 16 vCPUs (AMD EPYC, Intel Xeon)."]}